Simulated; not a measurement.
{"formula": "Zr4CuN2", "space_group": "Cmcm", "property": "electric field gradients and quadrupole couplings", "method": {"name": "r²SCAN", "program": "dft", "known_error": "In our tests on 74 crystals, 83 quadrupole couplings of various elements lay typically 10% from the measured ones, and within 25% four times in five, though small ones can be far off."}, "notes": ["The gradients are for atoms at rest. Vzz is the tensor's principal value of largest size. A coupling is the size of eQVzz/h, for the isotope's tabulated quadrupole moment Q (Stone, IAEA, INDC(NDS)-0833, 2021). A site's number counts its element's sites in the structure's order."], "caution": "Some of these results are doubtful; see the notes after them.", "values": {"sites": {"Zr1": {"Vzz_1e21_V_per_m2": 4.42, "asymmetry": 0.04, "isotope": "91Zr", "quadrupole_coupling_size_MHz": 18.8, "highest_NQR_line_MHz": 5.64}, "Zr2": {"Vzz_1e21_V_per_m2": -3.36, "asymmetry": 0.97, "isotope": "91Zr", "quadrupole_coupling_size_MHz": 14.3, "highest_NQR_line_MHz": 3.8}, "Zr3": {"Vzz_1e21_V_per_m2": -1.71, "asymmetry": 0.48, "isotope": "91Zr", "quadrupole_coupling_size_MHz": 7.29, "highest_NQR_line_MHz": 2.1}, "Cu": {"Vzz_1e21_V_per_m2": 3.98, "asymmetry": 0.85, "Vzz_axis": "along a", "isotope": "63Cu", "quadrupole_coupling_size_MHz": 21.2, "highest_NQR_line_MHz": 11.8}, "N": {"Vzz_1e21_V_per_m2": -0.25, "asymmetry": 0.96, "isotope": "14N", "quadrupole_coupling_size_MHz": 0.122, "highest_NQR_line_MHz": 0.121}}}, "structure": {"cell": {"a": 3.317, "b": 11.075, "c": 11.663}, "sites": [["Zr", "4a", 0, 0, 0], ["Zr", "4c", 0, 0.4291, 0.25], ["Zr", "8f", 0, 0.2622, 0.6077], ["Cu", "4c", 0, 0.1167, 0.25], ["N", "8f", 0, 0.3672, 0.0615]], "relaxed_in": "r²SCAN", "starting_structure": "a calculated one from the Alexandria database"}, "ground_state": {"method": "r²SCAN", "program": "dft", "energy_above_hull_meV_per_atom": 0, "magnetic_order": "none"}, "notes_on_the_results": {"notes": ["By Löwdin's projections, Cu's d orbitals hold 9.61 electrons, and dxy + dx²−y² − (dxz + dyz)/2 − dz² is 0.00, with z along the axis of Vzz. These counts move charge from anions to cations, so they compare only between sites with like neighbours, and to about 0.03 electron. A positive imbalance makes Vzz more positive, but uneven p orbitals, which aren't counted, often outweigh it.", "At Zr1, Zr2, Zr3 and N, a coarser mesh of k-points may change the gradient by up to a quarter, or by 0.04 × 10²¹ V/m² where it is small.", "Where the asymmetry is near 1, Vzz's sign and axis say little."]}, "run_times": {"this_property": ["r²SCAN single point with electric field gradients, 2 runs (14 atoms): 11 s (450 k-points) and 22 s (882 k-points) on 16 vCPUs (AMD EPYC).", "r²SCAN single point (14 atoms, 450 k-points): 14 s on 16 vCPUs (AMD EPYC).", "Together these used 13 vCPU-minutes."]}}